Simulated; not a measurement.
{"formula": "Ca3Rh2In2", "space_group": "Pbcm", "property": "plasma frequency and Fermi velocity", "method": {"name": "r²SCAN", "program": "The DFT code and BoltzTraP2 26.3.1", "known_error": "In our tests on 28 metals, its plasma frequencies missed the measured ones by 13% in the median and were mostly too high, most of all in the magnets Fe and FeSn, at 1.7 and 2.6 times the measured."}, "notes": ["BoltzTraP2 interpolated the bands from 15228 irreducible k-points. The sums over the Fermi surface are at 300 K, without spin–orbit coupling. The plasma frequency is Drude's, unscreened. All electrons are taken to have one mean free path λ, which isn't calculated. Correlations that make electrons heavier are left out."], "structure": {"cell": {"a": 5.898, "b": 8.106, "c": 14.313}, "sites": [["Ca", "4d", 0.1183, 0.2401, 0.25], ["Ca", "8e", 0.3488, 0.5999, 0.0919], ["Rh", "8e", 0.1453, 0.5353, 0.5923], ["In", "4c", 0.125, 0.25, 0], ["In", "4d", 0.3679, 0.8974, 0.25]], "relaxed_in": "r²SCAN", "starting_structure": "a calculated one from the Alexandria database"}, "values": {"plasma_frequency_eV": 2.03, "rms_fermi_velocity_1e5_m_per_s": 2.69, "resistivity_times_mean_free_path_1e-16_ohm_m2": 35.1, "lowest_plasma_frequency_eV": 1.71, "highest_plasma_frequency_eV": 2.18, "resistivity_times_mean_free_path_along_best_axis_1e-16_ohm_m2": 29.6, "resistivity_times_mean_free_path_along_worst_axis_1e-16_ohm_m2": 47.1}, "ground_state": {"method": "r²SCAN", "program": "dft", "energy_above_hull_meV_per_atom": 0, "magnetic_order": "none"}, "notes_on_the_results": {"notes": ["The plasma frequency is 2.18 eV along c, 2.15 along b and 1.71 along a, with a root mean square of 2.03. On their own k-mesh, these sums have 0.53 states per eV and atom at the Fermi level.", "The resistivity times λ is 29.6 × 10⁻¹⁶ Ω m² along c, 32.9 along b and 47.1 along a, with a harmonic mean of 35.1."]}, "run_times": {"this_property": ["r²SCAN single point with band energies, 49 runs (28 atoms, 105 k-points): from 36 s (bands at 30 k-points) to 6.7 min (bands at 726 k-points) on 16 vCPUs, summing to 2.8 h.", "BoltzTraP2, band interpolation and Boltzmann transport, 6 runs (28 atoms): from 2 s (11 bands, 30 irreducible k-points) to 53 s (12 bands, 2,688 irreducible k-points) on 4 vCPUs (AMD EPYC), summing to 71 s.", "BoltzTraP2, band interpolation and Boltzmann transport, 2 runs (28 atoms, 12 bands): 3.0 min (7,429 irreducible k-points) and 17 min (15,228 irreducible k-points) on 32 vCPUs.", "Together these used 56 vCPU-hours."]}}